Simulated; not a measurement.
{"fragment": "HI", "formula": "HI", "covered_by": "I*, 7 in the cell, or 6.2 a nm²", "face": "Mo(110)", "about": "Part of a network of reactions for the thermal atomic layer deposition of Mo on itself. The slab was cut from the crystal at rev-vdW-DF2's lattice (a = 3.149 Å), and is 6.7 Å thick, with its lowest 50% of atoms held. In rev-vdW-DF2's tests of this slab with Cl, CO and an adatom, a finer k-mesh than the energies' moved an energy of adsorption by up to 0.03 eV (1.5%), a wider cell (where the site was the same) by 0.02 eV (0.8%), and more held layers by 0.02 eV (0.9%), where the percentages are of those energies' mean size. ", "method": "Plane-wave PAW DFT in our DFT code. rev-vdW-DF2 made the structures and vibrations, from starts that learned potentials proposed, and r²SCAN+rVV10, optB88-vdW and RPBE are single points on those structures. optB88-vdW is close kin to rev-vdW-DF2, so their agreement shows little. RPBE has no dispersion, so it binds large fragments too weakly, to the slab and to each other. A star marks what is adsorbed. Energies are electronic, with no zero-point energy unless they say so. PET-MAD ran with D3 dispersion. The slab is Mo64, with its lowest 32 atoms held, in a cell of 1.12 nm² by 25 Å, with a dipole correction. Its k-mesh is 2×2 shifted for structures and 3×3 for energies, which are extrapolated from a Gaussian smearing of 0.2 eV. Each energy had a search for lower electronic states. rev-vdW-DF2's also tested for a magnet, and the other methods have spin only where it found one. In a bond or a structure the slab's atoms are marked (s) and the layer's (l), and z is from the slab's highest atom under the layer alone. Atoms count as bonded within 1.22 times the sum of their covalent radii plus 0.1 Å, and hollows of different stacking aren't told apart. Wavenumbers are with the slab held still, so by the reduced mass the stretch of a bond to one of its atoms is too low, by up to about half where that atom is much the lighter. The layer is held still too, so the stretch of a heavy atom's bond to one of its light atoms can be several times too low. The layer's copies are spectators, and whatever the equation names is added to them. Every structure has that same count, which stay whole on the slab but are arranged anew, and its energy is taken against the layer alone, as its own search arranged it, which needn't be the lowest way. What is added can squeeze the spectators into the rest of a small cell, which can cost more than on a wide face at this coverage. Only a metal atom that is added, bare or in a complex, may bond to spectators, and not if one of its ligands is their like. Any other bond to one counts as another species, and so as another step. Whether such a layer would form, or last at a process's temperature, isn't tested here.", "the_layer_alone_in_rev-vdW-DF2": {"copies_by_their_bonds": {"I to 3 Mo": 6, "I to 4 Mo": 1}}, "known_errors": ["Against 9 binding energies of H, O and small molecules on Ru, Rh and Ir, derived from measurements, the mean absolute error was 0.33 eV (29% of the mean size) in rev-vdW-DF2, 0.49 (43%) in r²SCAN+rVV10, 0.33 (29%) in optB88-vdW and 0.29 (25%) in RPBE. In rev-vdW-DF2, all of them were too strong. RPBE's error is mostly that of NH₃ and two alkanes, which it binds too weakly or not at all. In rev-vdW-DF2, 7 differences between them of over 0.2 eV (0.61 on average) were 25% off, and 100% had the right sign. So rev-vdW-DF2 missed our pass mark (0.2 eV and 25%, with differences under 50% off and 85% right in sign). Trends between faces are barely tested. No measured case had a halogen, a precursor or a large ligand, or was on Mo or a compound.", "That check is of clean faces. Among spectators only two values were checked, water's binding among O on Ru and CO's barrier to burning among O on Rh (with 0.44 of a layer, against the measured 0.5), and the mean absolute error was 0.18 eV (20% of the mean size) in rev-vdW-DF2, 0.33 (37%) in r²SCAN+rVV10, 0.18 (21%) in optB88-vdW and 0.27 (30%) in RPBE. These are too few for a pass.", "A lower arrangement may exist. A fragment that is no step's reactant has seldom had such a start.", "Of 161 random states and tops on covered faces, a search twice as long from another seed found one lower by over 0.1 eV for 29 (18%), by 1.12 eV at most, and only a higher one for 25. It found one for 1 of the 2 that had none.", "In 14 random cases with no spin in the narrower cells, VASP's r²SCAN+rVV10 gave the saddles' heights over their two ends within 0.008 eV of this program's on average (1.0% of their mean size), and 0.04 eV at worst."], "search": "The learned potential PET-MAD relaxed 72 starts, and then 32 changes to the lowest. Some were set aside, as it broke up (18 starts); it bonded to a spectator (2 starts). Another learned potential relaxed the lowest again. DFT relaxed 5 of the proposed structures.", "reaction": "HI(g) → HI*", "its_energy_eV": {"covered": {"rev-vdW-DF2": -0.31, "r²SCAN+rVV10": -0.32, "optB88-vdW": -0.28, "RPBE": 0.63, "range": "0.95 eV, 247% of their mean size (0.04 eV without RPBE)", "signs": "differ, but only by RPBE's"}, "clean": {"rev-vdW-DF2": -0.91, "r²SCAN+rVV10": -1.01, "optB88-vdW": -0.89, "RPBE": -0.32}}, "rise_from_the_clean_face_eV": {"rev-vdW-DF2": 0.6, "r²SCAN+rVV10": 0.68, "optB88-vdW": 0.61, "RPBE": 0.94, "range": "0.34 eV, 48% of their mean size (0.08 eV without RPBE)", "signs": "agree"}, "in_rev-vdW-DF2": {"bonded": "I to 3 Mo", "bonded_on_the_clean_face": "I to 2 Mo", "bonds_to_the_slab_Å": {"I1–Mo(s)": [2.79, 3.09, 3.32]}, "own_bonds_Å": {"I1–H2": 1.76}, "bader_charge_e": -0.12, "bader_charges_e": {"I1": -0.04, "H2": -0.07}, "work_function_eV": {"the_layer_alone": 4.12, "with_it": 3.99}, "wavenumbers_cm-1": "52 85 99 366 427 1319", "to_the_nearest_spectators_Å": ["H2–I(l) 2.34", "I1–I(l) 3.78", "I1–I(l) 3.79"], "structure_Å": "I1 0.00 0.00 2.42; H2 1.53 0.54 3.11; Mo(s) -2.00 -0.70 -0.13; Mo(s) 0.76 -0.67 -0.17; Mo(s) -0.14 1.89 -0.01; I(l) 3.59 1.27 2.28; I(l) -3.54 -1.32 2.21; I(l) -0.09 3.79 2.24"}, "doubts": ["Some of these results are doubtful; see the notes after them."], "notes_on_the_results": {"doubts": ["In rev-vdW-DF2 1 of 5 starts of HI* on the clean face didn't stay as they were. The lowest of those became H* + I*, 2.49 eV below the given state, which may be short-lived."]}, "run_times": ["a search for a fragment's layers with the learned potential PET-MAD (74 atoms): 528 s on 16 vCPUs (AMD EPYC).", "anneals by molecular dynamics, and relaxations with a learned potential, and not DFT (71 atoms): 73 s on one shared H100.", "relaxations with a learned potential, and not DFT, 2 runs (71 to 73 atoms): 1 s each on one shared H100.", "rev-vdW-DF2 relaxation of a slab in our DFT code, 10 runs (71 to 73 atoms): 49 to 248 s each on 16 vCPUs (AMD EPYC, Intel Xeon).", "rev-vdW-DF2 single point on a slab in our DFT code, with a search for lower electronic states, 5 runs (71 to 73 atoms): 24 to 997 s each on 16 vCPUs (AMD EPYC, Intel Xeon).", "a search for a fragment's poses with the learned potential PET-MAD (66 atoms): 102 s on 16 vCPUs (AMD EPYC).", "a search for a fragment's poses among spectators with the learned potential PET-MAD (73 atoms): 177 s on 16 vCPUs (AMD EPYC).", "r²SCAN+rVV10 single point on a slab in our DFT code, with a search for lower electronic states, 2 runs (71 to 73 atoms): 184 to 271 s each on 16 vCPUs (AMD EPYC).", "optB88-vdW single point on a slab in our DFT code, with a search for lower electronic states, 2 runs (71 to 73 atoms): 50 to 308 s each on 16 vCPUs (AMD EPYC, Intel Xeon).", "RPBE single point on a slab in our DFT code, with a search for lower electronic states, 2 runs (71 to 73 atoms): 38 to 82 s each on 16 vCPUs (AMD EPYC, Intel Xeon).", "rev-vdW-DF2 force constants of an adsorbate by finite differences in our DFT code (73 atoms): 230 s on 16 vCPUs (AMD EPYC)."]}